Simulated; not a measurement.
{"formula": "RbTlSe2", "space_group": "I4/mcm", "property": "Bader charges", "method": {"name": "r²SCAN+rVV10, with Bader's analysis of the density", "program": "our DFT code", "known_error": "In our tests on over 100 crystals, our DFT code's and VASP's mean charges of an element differed by 0.01 e in the median, and by about 0.3 e at most, in perchlorates, where our DFT code's match a calculation with all the electrons."}, "notes": ["A Bader charge is not an oxidation state: in a salt it's usually smaller, and in an alloy it also counts how the atoms share the space.", "Our own script averages the atoms' charges, and gives any maximum of the density on a bond between two like atoms of a non-metal or metalloid to those atoms.", "The values leave out spin–orbit coupling.", "The remaining notes are on the crystal's structure and ground state.", "The gap in r²SCAN+rVV10 is typically 20 to 30% too narrow, by our tests.", "With spin–orbit coupling a gap in r²SCAN+rVV10 is usually too narrow, so it needn't be nearer the real one than the gap without."], "values": {"mean_charges_e": {"Rb": 0.8, "Tl": 0.73, "Se": -0.76}, "mean_basin_volumes_Å3": {"Rb": 26.0, "Tl": 24.8, "Se": 35.6}}, "structure": {"cell": {"a": 8.256, "c": 7.157}, "sites": [["Rb", "4a", 0, 0, 0.25], ["Tl", "4b", 0, 0.5, 0.25], ["Se", "8h", 0.1725, 0.6725, 0]], "relaxed_in": "r²SCAN+rVV10", "starting_structure": "a calculated one, made by putting other elements into a structure from the Materials Project or the Crystallography Open Database and relaxing it with the learned potential PET-OMat"}, "ground_state": {"method": "r²SCAN+rVV10", "program": "our DFT code", "energy_above_hull_meV_per_atom": 0, "magnetic_order": "none"}, "run_times": {"this_property": ["Our DFT code, r²SCAN+rVV10 single point with Bader charges (8 atoms, 192 k-points): 38 s on 4 vCPUs (Intel Xeon)."]}}